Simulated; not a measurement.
{"material": "MgRh on 3C-SiC(001)", "family": "contacts to silicon carbide", "design": {"semiconductor": "3C-SiC", "face": "(001)", "contact": "MgRh"}, "name": "MgRh on 3C-SiC(001)", "semiconductor": "3C-SiC", "semiconductor_face": "(001)", "contact": "MgRh", "contact_structure": "relaxed from COD 1539836", "contact_space_group": "Pm-3m", "spin": "none, so any magnetic order is left out", "terminating_element": null, "segregated_element": null, "method": "Periodic cells of alternating semiconductor and contact, each with two interfaces and its own orientation of the contact, which takes the strain. The learned potential PET-MAD chose each cell's endings and arrangement. Our DFT code then relaxed all but the semiconductor's middle in r²SCAN (PAW, 480 eV). A barrier joins r²SCAN's Fermi level to the bulk's HSE06 band edges through the electrostatic potential in that middle, with spin–orbit coupling in the valence edge. It and the interface energy are means of the cell's two interfaces. The interface energy is against the bulk semiconductor and the strained contact, whose strain energy is the learned potential's, at the chemical potentials given, which are in the middle of any range that is left free, and against the pure element for any added atoms. That with no reservoir has each cell at the potentials that favour it least, of those that the two crystals allow. A relaxation has settled once its forces are under 0.12 eV/Å and the next step promises under 0.03 eV, or once they are under 0.35 eV/Å and two steps have gained under 0.03 eV.", "check_against_measurements": {"summary": "This method failed its comparison with measurements on such contacts. Against 8 published barriers of cleanly laid or reacted contacts on bare 6H-SiC, it was 0.39 eV off (root mean square), and 0.18 eV too high on average. Seven more, on oxygen-covered 3C-SiC, were 0.71 eV too low. Over all 15, the difference between two contacts was 0.51 eV off, which is worse than the 0.41 eV of predicting none, and had the right sign in only 12 of 23 pairs that differ by 0.2 eV or more. Most compounds, and interface energies, are unchecked. The calculated gaps are 0.11 to 0.14 eV under the measured ones in Hara's thesis (Kyoto University). So these values are this method's, and aren't known to be a real contact's.", "properties": {}}, "notes": ["with one cell, the barrier is that of the arrangement found, and another search could give a different one", "every interface is clean and at 0 K; the search lets the outer 3 to 4 Å of each crystal mix, which for a reactive metal can take up most or all of the contact, as that may be only 11 Å thick", "the search is short and can miss the lowest arrangement, and the barriers have no image lowering or band bending", "the k-mesh is shifted to leave out the zone's centre, so states at a band's very edge aren't sampled; a negative barrier means that the Fermi level lies in the band, and its size is rough", "VASP supplied the band edges' small steps from the k-mesh to the true extrema, and the spin–orbit shift"], "electron_barrier_eV": 1.2, "hole_barrier_eV": 1.02, "hse06_band_gap_eV": 2.22, "interface_energy_J_per_m2": 0.53, "interface_energy_with_no_reservoir_J_per_m2": 1.22, "values_are": "means over the cells", "cells_without_a_result": 0, "barrier_standard_error_eV": 0.27, "barrier_standard_error_is": "from the 0.27 eV by which such a contact's cells usually scatter", "chemical_potentials_against_the_elements_eV": {"Si": -0.36, "C": -0.36, "Mg": -0.47, "Rh": -0.47}, "cells": [{"contact_face": "(100)", "contact_strains_percent": [-0.4, -0.4], "area_angstrom2": 37.9, "formula": "C36Mg16Rh20Si40", "electron_barrier_eV": 1.2, "hole_barrier_eV": 1.02, "interface_energy_J_per_m2": 0.53, "k_mesh": [4, 4, 1], "largest_force_eV_per_angstrom": 0.054, "relaxation_settled": true, "thickest_mixed_layer_angstrom": 0.0, "contact_atoms": 36, "contact_atoms_over_3.6_angstrom_from_the_semiconductors": 28, "structure_from_the_learned_potential": {"lattice_angstrom": [[6.157, 0.0, 0.0], [0.0, 6.157, 0.0], [-3.084, -3.091, 35.628]], "species": ["Rh", "Rh", "Rh", "Rh", "Mg", "Mg", "Mg", "Mg", "Rh", "Rh", "Rh", "Rh", "Si", "Si", "Si", "Si", "C", "C", "C", "C", "Si", "Si", "Si", "Si", "C", "C", "C", "C", "Si", "Si", "Si", "Si", "C", "C", "C", "C", "Si", "Si", "Si", "Si", "C", "C", "C", "C", "Si", "Si", "Si", "Si", "C", "C", "C", "C", "Si", "Si", "Si", "Si", "C", "C", "C", "C", "Si", "Si", "Si", "Si", "C", "C", "C", "C", "Si", "Si", "Si", "Si", "C", "C", "C", "C", "Si", "Si", "Si", "Si", "C", "C", "C", "C", "Si", "Si", "Si", "Si", "Rh", "Rh", "Rh", "Rh", "Mg", "Mg", "Mg", "Mg", "Rh", "Rh", "Rh", "Rh", "Mg", "Mg", "Mg", "Mg", "Rh", "Rh", "Rh", "Rh", "Mg", "Mg", "Mg", "Mg"], "cartesian_positions_angstrom": [[0.002, 4.624, -15.246], [0.002, 1.546, -15.246], [3.081, 4.624, -15.246], [3.081, 1.546, -15.246], [1.541, 6.165, -13.712], [4.62, 6.165, -13.712], [4.62, 3.086, -13.712], [1.541, 3.086, -13.712], [0.001, 4.626, -12.126], [0.001, 1.548, -12.126], [3.079, 4.626, -12.126], [3.079, 1.548, -12.126], [1.539, 4.624, -10.377], [1.539, 1.546, -10.377], [4.617, 4.624, -10.377], [4.617, 1.546, -10.377], [1.539, 3.084, -9.249], [4.618, 3.084, -9.25], [4.617, 6.162, -9.25], [1.539, 0.006, -9.251], [-0.0, 3.083, -8.176], [3.079, 3.083, -8.176], [6.157, 6.161, -8.178], [3.078, 6.161, -8.177], [3.077, 1.543, -7.08], [-0.0, 1.542, -7.081], [-0.002, 4.622, -7.081], [3.078, 4.622, -7.08], [4.618, 1.542, -5.993], [1.538, 4.62, -5.993], [4.617, 4.62, -5.992], [1.539, 1.542, -5.992], [1.539, 0.002, -4.898], [1.539, 3.081, -4.898], [4.618, 0.002, -4.898], [4.617, 3.08, -4.897], [3.079, 3.079, -3.81], [3.079, 0.0, -3.81], [6.157, 3.079, -3.81], [6.157, 0.0, -3.81], [3.079, 4.618, -2.721], [3.079, 1.539, -2.721], [6.157, 4.618, -2.721], [6.157, 1.539, -2.721], [4.618, 1.539, -1.633], [4.618, 4.618, -1.633], [1.539, 1.539, -1.633], [1.539, 4.618, -1.633], [4.618, 3.079, -0.544], [4.618, 0.0, -0.544], [1.539, 3.079, -0.544], [1.539, 0.0, -0.544], [0.0, 0.0, 0.544], [0.0, 3.079, 0.544], [3.079, 0.0, 0.544], [3.079, 3.079, 0.544], [0.0, 1.539, 1.633], [0.0, 4.618, 1.633], [3.079, 1.539, 1.633], [3.079, 4.618, 1.633], [1.539, 4.618, 2.721], [1.539, 1.539, 2.721], [4.618, 4.618, 2.721], [4.618, 1.539, 2.721], [1.539, 0.0, 3.81], [1.539, 3.079, 3.81], [4.618, 0.0, 3.81], [4.618, 3.079, 3.81], [3.079, 3.078, 4.905], [3.079, -0.002, 4.905], [6.157, 3.078, 4.905], [6.157, -0.002, 4.905], [-0.0, 1.538, 5.992], [3.079, 1.538, 5.992], [3.078, 4.616, 5.993], [6.158, 4.616, 5.993], [1.54, 1.537, 7.09], [1.54, 4.615, 7.091], [4.618, 1.537, 7.09], [4.618, 4.615, 7.09], [4.618, -0.002, 8.164], [1.539, 3.075, 8.164], [1.54, 6.155, 8.164], [4.618, 3.076, 8.164], [0.001, -0.003, 9.29], [6.158, 3.076, 9.29], [3.08, -0.003, 9.29], [3.08, 3.076, 9.29], [-0.003, 1.533, 11.039], [-0.004, 4.612, 11.039], [3.075, 1.533, 11.039], [3.075, 4.612, 11.039], [1.536, 3.073, 12.623], [1.536, 6.152, 12.623], [4.615, 3.073, 12.623], [4.615, 6.152, 12.623], [-0.004, 1.532, 14.16], [3.075, 1.532, 14.16], [-0.004, 4.611, 14.16], [3.075, 4.611, 14.16], [4.614, -0.006, 15.719], [4.614, 3.073, 15.719], [1.536, -0.006, 15.719], [1.536, 3.073, 15.719], [-0.004, 1.533, 17.27], [-0.004, 4.612, 17.27], [3.075, 1.533, 17.27], [3.075, 4.612, 17.27], [4.614, -0.005, 18.821], [4.614, 3.073, 18.821], [1.536, -0.005, 18.821], [1.536, 3.073, 18.821]]}, "structure_relaxed_in_r2scan": {"lattice_angstrom": [[6.157, 0.0, 0.0], [0.0, 6.157, 0.0], [-3.083, -3.09, 35.665]], "species": ["Rh", "Rh", "Rh", "Rh", "Mg", "Mg", "Mg", "Mg", "Rh", "Rh", "Rh", "Rh", "Si", "Si", "Si", "Si", "C", "C", "C", "C", "Si", "Si", "Si", "Si", "C", "C", "C", "C", "Si", "Si", "Si", "Si", "C", "C", "C", "C", "Si", "Si", "Si", "Si", "C", "C", "C", "C", "Si", "Si", "Si", "Si", "C", "C", "C", "C", "Si", "Si", "Si", "Si", "C", "C", "C", "C", "Si", "Si", "Si", "Si", "C", "C", "C", "C", "Si", "Si", "Si", "Si", "C", "C", "C", "C", "Si", "Si", "Si", "Si", "C", "C", "C", "C", "Si", "Si", "Si", "Si", "Rh", "Rh", "Rh", "Rh", "Mg", "Mg", "Mg", "Mg", "Rh", "Rh", "Rh", "Rh", "Mg", "Mg", "Mg", "Mg", "Rh", "Rh", "Rh", "Rh", "Mg", "Mg", "Mg", "Mg"], "cartesian_positions_angstrom": [[0.001, 4.625, -15.26], [0.001, 1.546, -15.26], [3.079, 4.625, -15.26], [3.079, 1.546, -15.26], [1.54, 6.164, -13.721], [4.618, 6.164, -13.721], [4.618, 3.085, -13.721], [1.54, 3.085, -13.721], [0.0, 4.624, -12.116], [0.0, 1.545, -12.116], [3.079, 4.624, -12.116], [3.079, 1.545, -12.116], [1.539, 4.62, -10.379], [1.539, 1.541, -10.38], [4.618, 4.62, -10.38], [4.618, 1.541, -10.38], [1.54, 3.08, -9.264], [4.618, 3.08, -9.264], [4.618, 6.159, -9.264], [1.54, 0.002, -9.263], [0.0, 3.08, -8.174], [3.078, 3.08, -8.174], [6.157, 6.159, -8.174], [3.079, 6.159, -8.174], [3.079, 1.541, -7.084], [0.001, 1.541, -7.084], [0.0, 4.619, -7.084], [3.079, 4.619, -7.083], [4.618, 1.54, -5.993], [1.54, 4.619, -5.993], [4.618, 4.619, -5.992], [1.54, 1.54, -5.992], [1.539, 0.0, -4.902], [1.539, 3.079, -4.902], [4.618, 0.001, -4.902], [4.618, 3.079, -4.902], [3.079, 3.079, -3.81], [3.079, 0.0, -3.81], [6.157, 3.079, -3.81], [6.157, 0.0, -3.81], [3.079, 4.618, -2.721], [3.079, 1.539, -2.721], [6.157, 4.618, -2.721], [6.157, 1.539, -2.721], [4.618, 1.539, -1.633], [4.618, 4.618, -1.633], [1.539, 1.539, -1.633], [1.539, 4.618, -1.633], [4.618, 3.079, -0.544], [4.618, 0.0, -0.544], [1.539, 3.079, -0.544], [1.539, 0.0, -0.544], [0.0, 0.0, 0.544], [0.0, 3.079, 0.544], [3.079, 0.0, 0.544], [3.079, 3.079, 0.544], [0.0, 1.539, 1.633], [0.0, 4.618, 1.633], [3.079, 1.539, 1.633], [3.079, 4.618, 1.633], [1.539, 4.618, 2.721], [1.539, 1.539, 2.721], [4.618, 4.618, 2.721], [4.618, 1.539, 2.721], [1.539, 0.0, 3.81], [1.539, 3.079, 3.81], [4.618, 0.0, 3.81], [4.618, 3.079, 3.81], [3.079, 3.079, 4.901], [3.079, -0.0, 4.901], [6.157, 3.079, 4.901], [6.157, -0.0, 4.901], [0.0, 1.539, 5.992], [3.078, 1.539, 5.992], [3.079, 4.618, 5.992], [6.157, 4.618, 5.992], [1.539, 1.539, 7.082], [1.539, 4.617, 7.082], [4.618, 1.539, 7.082], [4.618, 4.617, 7.083], [4.618, -0.001, 8.172], [1.539, 3.078, 8.172], [1.539, 6.156, 8.172], [4.618, 3.077, 8.172], [0.0, -0.002, 9.288], [6.157, 3.077, 9.288], [3.079, -0.002, 9.288], [3.079, 3.077, 9.288], [-0.003, 1.537, 11.023], [-0.003, 4.616, 11.024], [3.076, 1.537, 11.023], [3.076, 4.616, 11.023], [1.535, 3.076, 12.627], [1.535, 6.154, 12.627], [4.614, 3.076, 12.627], [4.614, 6.154, 12.627], [-0.004, 1.536, 14.165], [3.074, 1.536, 14.165], [-0.004, 4.614, 14.165], [3.074, 4.614, 14.165], [4.614, -0.004, 15.73], [4.614, 3.074, 15.73], [1.535, -0.004, 15.73], [1.535, 3.074, 15.73], [-0.004, 1.535, 17.283], [-0.004, 4.614, 17.283], [3.074, 1.535, 17.283], [3.074, 4.614, 17.283], [4.614, -0.004, 18.837], [4.614, 3.074, 18.837], [1.535, -0.004, 18.837], [1.535, 3.074, 18.837]]}}], "notes_on_the_results": {"notes": ["the search could add or remove atoms at the chemical potentials given, as if from a reservoir, and the interface energy includes what that gained; had the two crystals been their only source, with pure elements left over, the same cells would give 1.22 J/m², or less if those elements reacted in turn"]}, "run_times": ["structure search with the learned potential PET-MAD, 2 runs (112 to 162 atoms): 614 to 723 s each on 16 vCPUs (AMD EPYC).", "r²SCAN relaxation in our DFT code (112 atoms): 43 s on 16 vCPUs (AMD EPYC).", "r²SCAN single point in our DFT code (112 atoms): 120 s on 16 vCPUs (AMD EPYC)."]}